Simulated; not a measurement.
{"formula": "InGaBr4", "space_group": "P2/c", "property": "Bader charges", "method": {"name": "r²SCAN+rVV10, with Bader's analysis of the density", "program": "our DFT code", "known_error": "In our tests on over 100 crystals, our DFT code's and VASP's mean charges of an element differed by 0.01 e in the median, and by about 0.3 e at most, in perchlorates, where our DFT code's match a calculation with all the electrons."}, "notes": ["A Bader charge is not an oxidation state: in a salt it's usually smaller, and in an alloy it also counts how the atoms share the space.", "Our own script averages the atoms' charges, and gives any maximum of the density on a bond between two like atoms of a non-metal or metalloid to those atoms.", "The remaining notes are on the crystal's structure and ground state.", "The gap of a halide in r²SCAN+rVV10 is typically 25 to 35% too narrow, by our tests."], "values": {"mean_charges_e": {"In": 0.77, "Ga": 1.41, "Br": -0.54}, "mean_basin_volumes_Å3": {"In": 32.2, "Ga": 12.5, "Br": 38.3}}, "structure": {"cell": {"a": 8.679, "b": 7.332, "c": 13.027, "beta": 106.3}, "sites": [["In", "2e", 0, 0.0888, 0.25], ["In", "2f", 0.5, 0.6211, 0.25], ["Ga", "4g", 0.2843, 0.2127, 0.047], ["Br", "4g", 0.1531, 0.4267, 0.1264], ["Br", "4g", 0.1993, 0.2622, 0.8612], ["Br", "4g", 0.21, 0.0798, 0.5858], ["Br", "4g", 0.4394, 0.2598, 0.3921]], "relaxed_in": "r²SCAN+rVV10", "starting_structure": "a calculated one from the Materials Project"}, "ground_state": {"method": "r²SCAN+rVV10", "program": "our DFT code", "energy_above_hull_meV_per_atom": 0, "magnetic_order": "none"}, "run_times": {"this_property": ["Our DFT code, r²SCAN+rVV10 single point with Bader charges (24 atoms, 60 k-points): 31 s on 16 vCPUs (AMD EPYC)."]}}